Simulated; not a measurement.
{"formula": "Sc4Zr", "space_group": "Cmmm", "property": "plasma frequency and Fermi velocity", "method": {"name": "r²SCAN", "program": "The DFT code and BoltzTraP2 26.3.1", "known_error": "In our tests on 28 metals, its plasma frequencies missed the measured ones by 13% in the median and were mostly too high, most of all in the magnets Fe and FeSn, at 1.7 and 2.6 times the measured."}, "notes": ["BoltzTraP2 interpolated the bands from 1691 irreducible k-points. The sums over the Fermi surface are at 300 K, without spin–orbit coupling, averaged over magnetic domains. The plasma frequency is Drude's, unscreened. All electrons are taken to have one mean free path λ, which isn't calculated. Correlations that make electrons heavier are left out.", "These are the figures of the magnetic order that is given, and can change much with that order.", "The remaining notes are on the crystal's structure and ground state.", "r²SCAN can give a metal moments that are too large, or that the real one lacks, and can choose the wrong order."], "caution": "The crystal's structure or ground state is in some doubt; see the notes after the results.", "structure": {"cell": {"a": 4.99, "b": 15.282, "c": 3.203}, "sites": [["Sc", "4i", 0, 0.1993, 0], ["Sc", "4j", 0, 0.395, 0.5], ["Zr", "2a", 0, 0, 0]], "relaxed_in": "r²SCAN", "starting_structure": "a calculated one from the Alexandria database"}, "values": {"plasma_frequency_eV": 1.43, "rms_fermi_velocity_1e5_m_per_s": 1.47, "resistivity_times_mean_free_path_1e-16_ohm_m2": 38.7, "lowest_plasma_frequency_eV": 1.3, "highest_plasma_frequency_eV": 1.55, "resistivity_times_mean_free_path_along_best_axis_1e-16_ohm_m2": 32.5, "resistivity_times_mean_free_path_along_worst_axis_1e-16_ohm_m2": 45.0}, "ground_state": {"method": "r²SCAN", "program": "dft", "energy_above_hull_meV_per_atom": 77, "magnetic_order": "antiferromagnetic"}, "notes_on_the_results": {"notes": ["The plasma frequency is 1.55 eV along a, 1.42 along c and 1.30 along b, with a root mean square of 1.43. On their own k-mesh, these sums have 0.89 states per eV and atom at the Fermi level.", "The resistivity times λ is 32.5 × 10⁻¹⁶ Ω m² along a, 40.8 along c and 45.0 along b, with a harmonic mean of 38.7.", "The remaining notes are on the crystal's structure and ground state.", "In its magnetic order, a distortion shifts atoms by up to 0.01 Å, which is averaged out in the structure that is given."]}, "run_times": {"this_property": ["r²SCAN single point with band energies, 8 runs (10 atoms, 384 k-points, spin-polarised): from 73 s (bands at 88 k-points) to 2.8 min (bands at 642 k-points) on 16 vCPUs (Intel Xeon), summing to 17 min.", "BoltzTraP2, band interpolation and Boltzmann transport, 4 runs (10 atoms): from 4 s (18 bands, 88 irreducible k-points) to 16 s (20 bands, 1,691 irreducible k-points) on 4 vCPUs (Intel Xeon), summing to 37 s.", "Together these used 4.6 vCPU-hours."]}}